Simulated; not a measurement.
{"formula": "CrMn3Co4", "space_group": "I4/mmm", "property": "orbital make-up of the electronic states", "method": {"name": "r²SCAN, with Löwdin's projections of the states", "program": "our DFT code", "known_error": "In our tests on 61 crystals, our DFT code and VASP agreed within 0.05 eV on a centre and 1 point on a share nine times in ten, but another choice of orbitals often changes a share by 10 to 60% of itself, and typically moves a centre by 0.1 eV, or by 0.3 for an early metal's d and 0.7 for a metal's p."}, "notes": ["Our DFT code projects the states on free atoms' orbitals, made orthogonal by Löwdin's method, and our own script averages over energy, so counts and shares are approximate.", "A shell's centre is the mean energy of the middle 80% of its filled states, over all its element's atoms, and its marks are the means around their 10% and 90% points. Its count includes its share of the bonds, so a formally empty shell has one too.", "Energies are from the Fermi level, and states are counted down to −12 eV, or −17 for Cr 3d. A shell may have gaps between its marks, so its centre is a mean and needn't be a level. Weight in a distant band can pull a mark far out, and the centre too.", "Densities of states are of both spins, and are converged to about 5%, except beside narrow peaks and in dips. Those at the Fermi level are averaged over about 0.1 eV, so beside a steep edge they take in its tail.", "The rest of the states lies in shells that aren't named, such as most elements' outer s, or in no orbital, as between the atoms. Most metals' empty p shells aren't projected on, so their neighbours' counts and shares take in part of that weight.", "The remaining notes are on the crystal's structure and ground state.", "r²SCAN puts the magnetic metals Cr, Fe and Co too low in energy beside many of their compounds, so one that has been made can seem unstable, most of all where that element is among its competing phases.", "r²SCAN can give a metal moments that are too large, or that the real one lacks, and can choose the wrong order.", "r²SCAN's large moments on Mn made several metals' volumes over 5% too large in our tests."], "values": {"filled_shells": {"Cr 3d": {"electrons_per_atom": 5.0, "centre_eV": -3.02, "lower_mark_eV": -4.5, "upper_mark_eV": -0.9}, "Mn 3d": {"electrons_per_atom": 5.8, "centre_eV": -2.3, "lower_mark_eV": -4.4, "upper_mark_eV": -0.9}, "Co 3d": {"electrons_per_atom": 7.8, "centre_eV": -2.29, "lower_mark_eV": -4.2, "upper_mark_eV": -0.9}}, "states_at_the_fermi_level_per_eV_per_atom": 0.49, "mean_states_per_eV_per_atom_in_ranges_from_the_fermi_level": {"−1.5 to 0 eV": 1.45, "−0.3 to 0 eV": 0.51, "0 to 0.3 eV": 0.56, "0 to 1.5 eV": 0.66}, "shares_at_the_fermi_level_percent": {"Co 3d": 39, "Cr 3d": 26, "Mn 3d": 16, "the rest": 19}, "states_at_the_fermi_level_per_eV_per_atom_of_its_element": {"Cr 3d": 1.0, "Mn 3d": 0.21, "Co 3d": 0.38}}, "structure": {"cell": {"a": 4.043, "c": 11.613}, "sites": [["Cr", "2a", 0, 0, 0], ["Mn", "2b", 0, 0, 0.5], ["Mn", "4e", 0, 0, 0.2512], ["Co", "8g", 0, 0.5, 0.1233]], "relaxed_in": "r²SCAN", "starting_structure": "a calculated one from the Alexandria database"}, "ground_state": {"method": "r²SCAN", "program": "our DFT code", "energy_above_hull_meV_per_atom": 95, "magnetic_order": "ferrimagnetic"}, "notes_on_the_results": {"notes": ["Within 1.5 eV of the Fermi level the density of states, per eV and atom and averaged over about 0.1 eV, is highest (2.82) at −1.20 eV. It stays above half of that from −2.08 to −0.83 eV, which reaches beyond those 1.5 eV. Within 1.5 eV of the Fermi level it is lowest (0.26) at +1.30 eV."]}, "run_times": {"this_property": ["Our DFT code, r²SCAN single point with density of states (8 atoms, 9×9×9 k-mesh, 17×17×17 k-mesh for the density of states, spin-polarised): 42 s on 16 vCPUs (AMD EPYC)."]}}